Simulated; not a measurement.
{"fragment": "AlH(N(CH3)3)", "formula": "AlC3H10N", "face": "θ-CuAl₂(101)", "about": "Part of a network of reactions for the thermal atomic layer deposition of CuAl2 on itself. The slab was cut from the crystal at rev-vdW-DF2's lattice (a = 6.044, c = 4.870 Å), and is 6.3 Å thick, with its lowest 42% of atoms held and Al and Cu outermost. In rev-vdW-DF2 its surface energy is 20% above that of the lowest face that was tried, (001), at chemical potentials midway between those of the film's equilibria with its two neighbouring solids. In rev-vdW-DF2's tests of this slab with Cl, CO and an adatom, a finer k-mesh than the energies' moved an energy of adsorption by up to 0.03 eV (2.5%), a wider cell (where the site was the same) by 0.01 eV (1.1%), and more held layers by 0.11 eV (10.4%), where the percentages are of those energies' mean size. By rev-vdW-DF2's static energies this ending would take up more Al even at the film's Al-poor limit, so a lone fragment here binds to a face that would probably be partly covered. The film is taken to be this form of the crystal, though it may grow in another, or be amorphous.", "method": "Plane-wave PAW DFT. rev-vdW-DF2 made the structures and vibrations, from starts that learned potentials proposed, and r²SCAN+rVV10, optB88-vdW and RPBE are single points on those structures. optB88-vdW is close kin to rev-vdW-DF2, so their agreement shows little, and RPBE has no dispersion, so it binds large fragments too weakly. A star marks what is adsorbed. Each fragment is alone in its cell on a clean face, where a film that grows is crowded and rough. Energies are electronic, with no zero-point energy unless they say so. The slab is Al48Cu24, with its lowest 30 atoms held, in a cell of 1.41 nm² by 25 Å, with a dipole correction. Its k-mesh is 2×2 shifted for structures and 3×3 shifted for energies, which are extrapolated from a Gaussian smearing of 0.2 eV. Each energy had a search for lower electronic states. rev-vdW-DF2's also tested for a magnet, and the other methods have spin only where it found one. Free molecules and solids were relaxed in rev-vdW-DF2 too, in cells and meshes of their own, and each method has one cutoff for them and the slab. Atoms count as bonded within 1.22 times the sum of their covalent radii plus 0.1 Å, and hollows of different stacking aren't told apart. Wavenumbers are with the slab held still, so by the reduced mass the stretch of a bond to one of its atoms is too low, by up to about half where that atom is much the lighter.", "search": "The learned potential PET-MAD relaxed 112 starts, which were made by docking it at random sites. It then tried 96 changes to the lowest. Another learned potential relaxed 144 more starts. DFT relaxed 5 of the proposed structures.", "known_errors": ["Against 9 binding energies of H, O and small molecules on Ru, Rh and Ir, derived from measurements, the mean absolute error was 0.33 eV (29% of the mean size) in rev-vdW-DF2, 0.49 (43%) in r²SCAN+rVV10, 0.33 (29%) in optB88-vdW and 0.29 (25%) in RPBE. In rev-vdW-DF2, all of them were too strong. RPBE's error is mostly that of NH₃ and two alkanes, which it binds too weakly or not at all. In rev-vdW-DF2, 7 differences between them of over 0.2 eV (0.61 on average) were 25% off, and 100% had the right sign. So rev-vdW-DF2 missed our pass mark (0.2 eV and 25%, with differences under 50% off and 85% right in sign). Trends between faces are barely tested. No measured case had a halogen, a precursor or a large ligand, or was on Mo or a compound.", "In all 26 whole reactions that were checked against tabulated enthalpies (of metal halides, carbonyls and RuO₄), all four methods put the way from the gaseous precursor to the film too far uphill, by a mean 1.6 to 1.9 eV a molecule (47% to 57% of the mean size). Their spread doesn't show this error, and how it's shared among the steps is unknown.", "A random 75 early fragments were searched again, about three times as hard and from another seed. In rev-vdW-DF2 that found a state over 0.1 eV lower (3% of a mean formation energy) in 6 of them, by at most 0.8 eV. The larger ones among them had had about 50 to 65 starts on PET-MAD, where later ones have 112."], "first_starts_that_became_something_else_on_PET-MAD": {"Al(N(CH3)3)* + H*": 29}, "formation_energy_eV": {"reaction": "Al(solid) + 3 CH4(g) + NH3(g) → AlH(N(CH3)3)* + 2.5 H2(g)", "rev-vdW-DF2": 1.42, "r²SCAN+rVV10": 1.54, "optB88-vdW": 1.34, "RPBE": 2.77, "range": "1.43 eV, 81% of their mean size (0.20 eV without RPBE)", "signs": "agree"}, "in_rev-vdW-DF2": {"bonded": "Al to 4 Al and 1 Cu; H to 1 Al", "bonds_to_the_slab_Å": {"Al1–Cu(s)": [2.46], "Al1–Al(s)": [2.71, 2.72, 2.84, 3.08], "H15–Al(s)": [1.82]}, "own_bonds_Å": {"Al1–N6": 2.1, "C2–N6": 1.48, "N6–C7": 1.49, "N6–C11": 1.49, "Al1–H15": 1.7}, "bader_charge_e": 0.33, "bader_charges_e": {"Al1": 1.2, "C2": 0.28, "N6": -1.13, "C7": 0.28, "C11": 0.28}, "work_function_eV": {"clean": 4.6, "with_it": 3.35}, "d_band_centre_of_the_bonded_atoms_when_clean_eV": -3.3, "largest_move_of_a_slab_atom_Å": 0.65, "wavenumbers_cm-1": "47 49 66 113 148 170 236 251 262 289 305 321 411 413 486 557 794 974 979 987 1033 1079 1080 1210 1223 1228 1372 1389 1390 1424 1425 1431 1433 1450 1453 1461 2920 2922 2929 3004 3007 3010 3034 3037 3041", "structure_Å": "Al1 0.00 0.00 0.88; C2 0.35 1.67 3.35; H3 -0.14 2.49 2.81; H4 1.42 1.68 3.10; H5 0.23 1.81 4.43; N6 -0.24 0.38 2.93; C7 0.44 -0.73 3.64; H8 0.35 -0.59 4.73; H9 -0.02 -1.68 3.35; H10 1.50 -0.74 3.36; C11 -1.69 0.38 3.27; H12 -1.83 0.51 4.35; H13 -2.19 1.20 2.74; H14 -2.14 -0.57 2.95; H15 -0.80 -1.48 1.15; Al(s) 0.20 -0.28 -1.93; Al(s) -1.83 1.24 -0.69; Cu(s) 2.18 -0.32 -0.22; Al(s) 1.30 2.16 -0.13; Al(s) -2.07 -2.10 0.00"}, "run_times": ["a search for a fragment's poses with the learned potential PET-MAD (87 atoms): 792 s on 16 vCPUs (AMD EPYC).", "relaxations with a learned potential, and not DFT (87 atoms): 33 s on one shared H100.", "rev-vdW-DF2 relaxation of a slab, 6 runs (72 to 87 atoms): 53 to 450 s each on 16 vCPUs (AMD EPYC, Intel Xeon).", "rev-vdW-DF2 single point on a slab, with a search for lower electronic states, 3 runs (72 to 87 atoms): 18 to 295 s each on 16 vCPUs (AMD EPYC, Intel Xeon).", "r²SCAN+rVV10 single point on a slab, with a search for lower electronic states, 2 runs (72 to 87 atoms): 127 to 322 s each on 16 vCPUs (AMD EPYC, Intel Xeon).", "optB88-vdW single point on a slab, with a search for lower electronic states, 2 runs (72 to 87 atoms): 32 to 77 s each on 16 vCPUs (AMD EPYC, Intel Xeon).", "RPBE single point on a slab, with a search for lower electronic states, 2 runs (72 to 87 atoms): 27 to 54 s each on 16 vCPUs (AMD EPYC, Intel Xeon).", "rev-vdW-DF2 force constants of an adsorbate by finite differences in the DFT code, 3 runs (87 atoms): 437 to 548 s each on 16 vCPUs (AMD EPYC)."]}